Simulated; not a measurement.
{"formula": "Bi4O3(BO3)2", "space_group": "P2_1/c", "property": "point defect", "of": {"defect": "Bi vacancy", "site": ["Bi", "4e", 0.1565, 0.5639, 0.0199]}, "method": {"name": "r²SCAN supercell at one k-point, searched from several starting structures in PBEsol, corrected for its size, and set against HSE06's band edges", "program": "VASP 6.6.1, with our DFT code for the band edges and the permittivity, and pydefect 0.10.1 for the correction", "known_error": "This sort of defect wasn't checked systematically, but donors' levels deeper than 0.1 eV were 0.4 eV from measured ones on average, and anion vacancies' 0.6 eV; formation energies were 0.5 eV off for Schottky and Frenkel pairs, nearly all in halides, and a like calculation of neutral oxygen vacancies was 0.8 eV off."}, "notes": ["The band edges are HSE06's, by our DFT code, 4.0 eV apart. Aligned by the mean electrostatic potential, HSE06's valence-band top lies 0.54 eV below r²SCAN's, and its conduction-band bottom 0.21 eV above r²SCAN's, whose gap is 3.26 eV with the supercell's settings. These values leave out spin–orbit coupling, which narrows the ground state's gap by 0.46 eV. Unless it is said below, a deep level stays put while those edges move, so its depth changes by that edge's shift.", "Only the nearest neighbours are listed, so longer bonds may be left out.", "The remaining notes are on the crystal's structure and ground state.", "With spin–orbit coupling a gap in r²SCAN is usually too narrow, so it needn't be nearer the real one than the gap without."], "caution": "Some of these results are doubtful; see the notes after them.", "values": {"stable_charges": null, "transition_levels": null, "formation_energy_with_fermi_level_at_valence_band_top_eV": null, "formation_energy_with_fermi_level_in_mid_gap_eV": null}, "structure": {"cell": {"a": 11.14, "b": 6.635, "c": 11.083, "beta": 90.89}, "sites": [["Bi", "4e", 0.0036, 0.0769, 0.1585], ["Bi", "4e", 0.1565, 0.5639, 0.0199], ["Bi", "4e", 0.3053, 0.0489, 0.9908], ["Bi", "4e", 0.492, 0.0167, 0.3467], ["B", "4e", 0.2518, 0.2346, 0.7661], ["B", "4e", 0.2754, 0.7423, 0.2453], ["O", "4e", -0.0003, 0.6036, 0.8946], ["O", "4e", 0.1165, 0.5996, 0.5041], ["O", "4e", 0.1595, 0.678, 0.2206], ["O", "4e", 0.1783, 0.2299, 0.8665], ["O", "4e", 0.2123, 0.1847, 0.1586], ["O", "4e", 0.3127, 0.7119, 0.8604], ["O", "4e", 0.3524, 0.7449, 0.6481], ["O", "4e", 0.3645, 0.1568, 0.7828], ["O", "4e", 0.421, 0.1547, 0.5135]], "relaxed_in": "r²SCAN", "starting_structure": "a measured one from the Crystallography Open Database"}, "ground_state": {"method": "r²SCAN", "program": "our DFT code", "energy_above_hull_meV_per_atom": 0, "magnetic_order": "none"}, "notes_on_the_results": {"notes": ["Charges from +3 to −3 were calculated, in a supercell of 120 atoms whose images lie 12.9 Å apart. There, at one mean-value k-point, away from Γ, VASP relaxed 52 defect structures with PBEsol, and then, with r²SCAN, the best at each charge that the defect held. A relaxation stops, often at its first step in the second functional, once it is predicted to gain under 4 meV more in the first or 8 meV in the second, and that gain is counted. One that runs out of steps may have up to 50 meV left. The size correction (after Kumagai and Oba) uses a static permittivity of 19 to 85 by axis. Of three sites it is on the one that is lowest at a charge of −3, by 0.03 and 0.12 eV in PBEsol. Its other charges were started only there, and on another site its levels may differ. Of the four sites that Bi has, only three were calculated.", "The defect's levels aren't settled, since at a charge of +2, +1, 0, −1 and −2 a run didn't finish or didn't settle.", "The study goes on without counting those runs of the defect, so none of the numbers below is settled. That leaves no calculated state at a charge of +2, though one there may be stable. It may lie far lower, so any formation energy below may be far too high, and any charge beyond those that were calculated is a guess. As the Fermi level rises through the gap, the defect's charge goes from +3 to 0, then −3. (+3/0) isn't settled: at a charge of +2, a state that holds its electron may be missing. Whatever that state's energy, the charges +3 and +1 cross 0.95 eV above the valence-band top and 3.05 eV below the conduction-band bottom. The charge of 0 may not be stable at all, since the state at a charge of +2 may lie lower. (0/−3) lies 1.07 eV above the valence-band top and 2.93 eV below the conduction-band bottom. It takes more than one electron at once (negative U), and there the charge −1 lies 0.19 eV higher and −2 lies 0.16 eV higher with its hole self-trapped (and its self-interaction taken out).", "At a charge of −3, its 5 nearest O (at first 2.23 to 2.68 Å away) move about 0.2 Å outwards. At a charge of 0, with one unpaired electron and 91% of the atoms' spin on two O, one O atom nearby moves 1.5 Å, and then has 1 O at 1.33 Å, while one other O atom moves 0.9 Å. At a charge of +3, one O atom nearby moves 2.4 Å, into the empty site, and then has 2 O at 1.34 to 1.53 Å, while one other O atom moves 1.8 Å, and 4 atoms have between them formed 3 O–O bonds of 1.34 to 1.53 Å.", "Formation energy, not settled: 1.60 eV with the Fermi level in mid-gap (1.92 eV at the valence-band top and −4.40 eV at the conduction-band bottom), under the conditions of growth that favour the defect most, with a chemical potential, counted from the element at 0 K, of −1.66 eV for Bi, in equilibrium with O₂ gas at 1000 K and 1 bar and solid BiBO₃ from the Materials Project. Under the conditions that favour it least, it costs 1.66 eV more. Where the energy is below zero, the defect would form until it had moved the Fermi level.", "At a charge of 0 the defect can capture an electron from the conduction-band bottom, which frees 2.75 eV. Its luminescence isn't settled, since its levels aren't, so these numbers are only for information. The atoms then rearrange, by 12.0 amu^½ Å in mass-weighted distance, and give 1.90 eV to phonons, so the emission peaks at 0.84 eV. Of that relaxation, 0.28 eV is the correction for the cell's size, mostly for the ions' polarisation beyond it. The motion and its forces are only those within the cell. An atom moves by 1.5 Å or more, so that distance is too long if a like site lies nearer. By the forces that set off that motion, the phonons' mean energy is 56 meV, and so the Huang–Rhys factor is 34. That makes the band 0.77 eV wide at half its height in the cold, and 0.86 eV at 300 K. The two states' parabolas cross 0.09 eV up, which is the classical barrier to capture without light. Any error in HSE06's gap passes into these energies. This capture is at the level (0/−1), 1.26 eV above the valence-band top and 2.75 eV below the conduction-band bottom. That isn't among the levels above, since the state at a charge of −1 misses being stable by 0.19 eV where it comes nearest. In that state, one O atom nearby moves 1.7 Å, and then has 1 O at 1.50 Å, while one other O atom moves 0.9 Å.", "At a charge of +2, +1, 0, −1 and −2 at least one starting structure didn't settle, or rearranged the whole cell, and is left out. At a charge of −1 or above, the vacancy's holes can bond the anions around it in many ways. So further starting structures brought those anions together, or moved one towards the empty site. The most promising new structures, if any, were also relaxed in r²SCAN, and count where it finds them clearly lower. A still lower one isn't ruled out.", "These further numbers aren't settled. By r²SCAN's own states, at +3, +1, 0, −1 and −3, without the trapped one, (+3/0) lies 0.83 eV above the valence-band top. With a calculated band mass of 0.9 free-electron masses, a hydrogen-like model would bind the electron at a charge of +2 by roughly 0.07 eV.", "The remaining notes are on the crystal's structure and ground state.", "The ground state's band edges weren't searched for again with spin–orbit coupling, so its gap with that may be too wide.", "Without spin–orbit coupling, a wide gap in r²SCAN of an oxide of Bi is typically within about 10% of the measured edge of absorption."]}, "run_times": {"this_property": ["Our DFT code, r²SCAN single point (60 atoms, 12 k-points): 14 s on 16 vCPUs (AMD EPYC).", "Our DFT code, HSE06 single point (60 atoms, 12 k-points): 3.7 min on 32 vCPUs (AMD EPYC).", "Our DFT code, r²SCAN single point with band energies (60 atoms, 45 k-points, bands at 4 k-points): 29 s on 16 vCPUs (AMD EPYC).", "Our DFT code, r²SCAN DFPT Γ-point phonons, permittivity and Born charges with their ground state (60 atoms, 12 k-points, further k-points of its own for the field's response): 4.5 min on 16 vCPUs (AMD EPYC).", "Our DFT code, r²SCAN DFPT Γ-point phonons with their ground state (60 atoms, 54 k-points): 20 min on 16 vCPUs (AMD EPYC).", "pydefect, finite-size charge corrections, 43 runs: 2 to 6 s each on 4 vCPUs, summing to 1.9 min.", "Its runs, timed or not, include those on the perfect crystal, and any on an element, but not those behind its hull of competing phases."]}}